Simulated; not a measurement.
{"formula": "C10H24BrN2NaO5", "space_group": "C2", "property": "piezoelectric response", "method": {"name": "r²SCAN+rVV10, from the Berry phases and stresses of strained cells, the Born charges and the vibrations at Γ, at 0 K, with the response to a field in r²SCAN", "program": "dft", "known_error": "In our tests of r²SCAN on three crystals like wurtzite, d₃₃ was 2 to 20% from the measured one, and a soft crystal's coefficients, or those whose electrons' and atoms' parts largely cancel, can be much further off."}, "notes": ["The H nuclei's zero-point motion is left out, and can change the response greatly where a hydrogen bond is short or a group of atoms turns easily.", "The coefficients are the independent ones of one domain, in Voigt's notation, with x along a and y in the plane of a and b. e is for a held strain, and d for a free crystal. Both change sign in the inverted crystal.", "The remaining notes are on the crystal's structure and ground state.", "The gap in r²SCAN+rVV10 is typically 20 to 30% too narrow, by our tests."], "caution": "Some of these results are doubtful; see the notes after them.", "structure": {"cell": {"a": 8.939, "b": 6.441, "c": 12.957, "beta": 104.75}, "sites": [["Na", "2a", 0, 0.0001, 0], ["C", "4c", 0.0826, 0.5277, 0.3559], ["C", "4c", 0.0776, 0.7439, 0.7795], ["C", "4c", 0.115, 0.3606, 0.7835], ["C", "4c", 0.1886, 0.5663, 0.6459], ["C", "4c", 0.226, 0.7986, 0.8641], ["O", "2a", 0, 0.6392, 0], ["O", "4c", 0.1549, 0.1922, 0.1282], ["O", "4c", 0.2119, 0.9559, 0.9181], ["N", "4c", 0.0776, 0.5498, 0.7147], ["H", "4c", -0.0138, 0.7247, 0.8205], ["H", "4c", 0.0339, 0.3483, 0.833], ["H", "4c", 0.0477, 0.871, 0.7219], ["H", "4c", 0.092, 0.5506, 0.0206], ["H", "4c", 0.1025, 0.2277, 0.73], ["H", "4c", 0.0858, 0.3892, 0.4048], ["H", "4c", 0.1092, 0.6662, 0.4054], ["H", "4c", 0.1627, 0.5126, 0.3056], ["H", "4c", 0.1776, 0.4252, 0.5982], ["H", "4c", 0.1572, 0.7022, 0.5948], ["H", "4c", 0.2325, 0.3742, 0.8324], ["H", "4c", 0.1957, 0.0818, 0.3022], ["Br", "2b", 0, 0.046, 0.5]], "relaxed_in": "r²SCAN+rVV10", "starting_structure": "a measured one from the Crystallography Open Database"}, "values": {"largest_longitudinal_e_C_per_m2": 0.24, "largest_longitudinal_d_pC_per_N": null, "largest_shear_d_pC_per_N": null, "size_of_hydrostatic_d_pC_per_N": 5.2, "largest_longitudinal_g_mV_m_per_N": null, "largest_thickness_coupling_k2_percent": 5.6, "largest_shear_thickness_coupling_k2_percent": null, "largest_clamped_film_e31f_C_per_m2": 0.21, "largest_harvesting_figure_GPa": 1.1, "e_C_per_m2": {"e14": 0.08, "e16": 0.0, "e21": 0.06, "e22": 0.09, "e23": 0.19, "e25": 0.08, "e34": 0.12, "e36": 0.12}, "d_pC_per_N": null, "elastic_constants_GPa": {"C11": 26.6, "C12": 15.6, "C13": 15.4, "C22": 31.1, "C23": 13.7, "C33": 28.3, "C44": 7.0, "C55": 4.9, "C66": 8.8, "C15": 2.1, "C25": 0.8, "C35": -0.8, "C46": -0.6}}, "ground_state": {"method": "r²SCAN+rVV10", "program": "dft", "energy_above_hull_meV_per_atom": 121, "magnetic_order": "none"}, "notes_on_the_results": {"notes": ["Strain coefficients, for a free crystal, as calculated but too unsure to count: d₁₄ = 11.5, d₁₆ = 1.0, d₂₁ = −5.4, d₂₂ = 1.0, d₂₃ = 9.6, d₂₅ = 19.2, d₃₄ = 18.5 and d₃₆ = 14.7 pC/N.", "The longitudinal e is largest in size along (x, y, z) = (0.37, 0.63, 0.68), at +0.24 C/m². Of that, −0.01 comes from the electrons with the atoms held, and +0.25 from the atoms' shifts.", "A plate's most nearly longitudinal thickness vibration has a coupling k² of up to 5.6%, with the plate's normal along (x, y, z) = (0.36, 0.61, 0.70). Along it, the static permittivity with the cell held is 4.0, and the stiffness against stretching is 28 GPa. A shear thickness vibration's k² is too unsure to count as a result, since a small error in the forces would change it by more than a quarter.", "In a film that its substrate holds in the plane, the transverse coefficient e₃₁,f, which is the charge on its faces for a stretch in the plane, is up to 0.21 C/m² in size, with the film's normal along (x, y, z) = (0.23, 0.43, 0.87). With that normal, e₃₁,f is −0.21 C/m² for a stretch along (x, y, z) = (−0.54, 0.80, −0.25), against −0.08 for one across that. Of the −0.21, +0.02 comes from the electrons with the atoms held, and −0.23 from the atoms' shifts. The harvesting figure e₃₁,f²/ε is up to 1.1 GPa, with the normal along (x, y, z) = (0.26, 0.45, 0.86), where the film's relative permittivity is 4.3.", "The strain coefficients d are too unsure to count one by one, since together they would change by more than a quarter with C₁₁, C₂₂, … C₆₆ each 1 GPa stiffer and the vibrations stiffer by their likely error. Most of that change comes from the vibrations, the lowest of which is at 44 cm⁻¹. So stiffened, the largest longitudinal d would be 10.1 pC/N, a plate's largest voltage coefficient g would be 275 mV m/N and the largest shear coefficient would be 17.4 pC/N. The hydrostatic coefficient, which is the polarisation that an equal pressure on all sides gives, is less sensitive, and is 5.2 pC/N in size. The least principal strain coefficient for a field along the polar axis is too unsure to count as a result, since a small error in the forces would change it by more than a quarter.", "Those oversensitive figures came out as follows: the shear k² 11.4%, the largest longitudinal d 15.5 pC/N, a plate's largest g 396.9 mV m/N, the largest shear coefficient 25.6 pC/N and the least principal strain coefficient −10.1 pC/N.", "The lowest vibration at Γ, at 44 cm⁻¹, is too near zero to tell whether the crystal would distort.", "The remaining notes are on the crystal's structure and ground state.", "Its volume ends 6% smaller than in the measured structure from which it began. The calculation leaves out thermal and zero-point expansion."]}, "run_times": {"this_property": ["r²SCAN+rVV10 finite-difference Γ-point phonons with their ground state (43 atoms, 30 k-points): 9.1 min on 16 vCPUs (AMD EPYC).", "r²SCAN DFPT permittivity and Born charges with their ground state (43 atoms, 30 k-points, further k-points of its own for the field's response): 17 s on 16 vCPUs (AMD EPYC).", "r²SCAN+rVV10 single point with Berry-phase polarisation, 9 runs (43 atoms, 50 k-points): 9 to 14 s each on 16 vCPUs (AMD EPYC), summing to 1.7 min.", "Together these used 3.0 vCPU-hours."]}}